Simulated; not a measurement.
{"formula": "Na3GaCr2Se6", "space_group": "C2/m", "property": "electric field gradients and quadrupole couplings", "method": {"name": "r²SCAN", "program": "dft", "known_error": "In our tests on 74 crystals, none a known magnet or with a U, 83 quadrupole couplings lay typically 10% from the measured ones, but small ones can be far off, and in four salts with nearly degenerate d orbitals Fe's Mössbauer splittings were mostly 1.6 to 3 times too large."}, "notes": ["The gradients are for atoms at rest. Vzz is the tensor's principal value of largest size. A coupling is the size of eQVzz/h, for the isotope's tabulated quadrupole moment Q (Stone, IAEA, INDC(NDS)-0833, 2021). A site's number counts its element's sites in the structure's order.", "The gradients are those of the magnetic state, whose order, uneven filling of the orbitals or slight distortion can give a site a gradient or an asymmetry that the structure's symmetry forbids. Where it makes a site's atoms differ, the largest is given. An NQR line leaves out the hyperfine field of that order, which would split it.", "The remaining notes are on the crystal's structure and ground state.", "r²SCAN can choose the wrong magnetic order, or give one to a crystal that really has none."], "caution": "Some of these results are doubtful; see the notes after them.", "structure": {"cell": {"a": 6.536, "b": 11.317, "c": 7.153, "beta": 107.73}, "sites": [["Na", "2a", 0, 0, 0], ["Na", "4g", 0, 0.334, 0], ["Ga", "2d", 0, 0.5, 0.5], ["Cr", "4h", 0, 0.1668, 0.5], ["Se", "4i", 0.2301, 0, 0.7039], ["Se", "8j", 0.2367, 0.3311, 0.7036]], "relaxed_in": "r²SCAN", "starting_structure": "a calculated one from the Alexandria database"}, "values": {"sites": {"Na1": {"Vzz_1e21_V_per_m2": -0.37, "asymmetry": 0.04, "isotope": "23Na", "quadrupole_coupling_size_MHz": 0.924, "highest_NQR_line_MHz": 0.462}, "Na2": {"Vzz_1e21_V_per_m2": -0.34, "asymmetry": 0.07, "isotope": "23Na", "quadrupole_coupling_size_MHz": 0.867, "highest_NQR_line_MHz": 0.434}, "Ga": {"Vzz_1e21_V_per_m2": 0.67, "asymmetry": 0.18, "Vzz_axis": "at 54° to its shortest bond (to Se)", "isotope": "69Ga", "quadrupole_coupling_size_MHz": 2.75, "highest_NQR_line_MHz": 1.38}, "Cr": {"Vzz_1e21_V_per_m2": 0.66, "asymmetry": 0.07, "isotope": "53Cr", "quadrupole_coupling_size_MHz": 2.39, "highest_NQR_line_MHz": 1.2}, "Se1": {"Vzz_1e21_V_per_m2": -4.39, "asymmetry": 0.88}, "Se2": {"Vzz_1e21_V_per_m2": -4.65, "asymmetry": 0.84}}}, "ground_state": {"method": "r²SCAN", "program": "dft", "energy_above_hull_meV_per_atom": 43, "magnetic_order": "ferromagnetic", "kind_of_order_is_decided_in_this_method": false}, "notes_on_the_results": {"notes": ["By Löwdin's projections, Ga's p orbital along the axis of Vzz holds 0.59 electrons, and the two across it 0.58 each on average. These counts move charge from anions to cations, so they compare only between sites with like neighbours, and to about 0.03 electron. In our tests an imbalance of under 0.2 electron followed the gradient poorly.", "Where the asymmetry is near 1, Vzz's sign and axis say little.", "The remaining notes are on the crystal's structure and ground state.", "The magnetic order is undecided, since the lowest states are too close to rank with confidence.", "Without a U, the gap in r²SCAN of a compound with moments on an open d shell can be several times too narrow."]}, "run_times": {"this_property": ["r²SCAN single point with electric field gradients (12 atoms, 180 k-points, spin-polarised): 32 s on 16 vCPUs (Intel Xeon).", "r²SCAN single point (12 atoms, 180 k-points, spin-polarised): 34 s on 16 vCPUs (Intel Xeon).", "Together these used 18 vCPU-minutes."]}}